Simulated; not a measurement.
{"formula": "PrSbTe", "space_group": "P4/nmm", "property": "pair of antisites", "of": {"defect": "Sb and Te on each other's sites", "charge": 0}, "method": {"name": "r²SCAN+rVV10 supercell, relaxed in a fixed cell", "program": "our DFT code", "known_error": "It wasn't checked against measurement; in our tests larger cells changed it by up to 0.52 eV, and may change it by more where the two atoms aren't neighbours or leave their sites."}, "notes": ["Two nearby atoms of unlike elements, from among Pr, Sb and Te, were exchanged in a supercell of 60 atoms that repeats every 13.7 Å, and all atoms were relaxed in the fixed cell.", "The values leave out spin–orbit coupling.", "The remaining notes are on the crystal's structure and ground state.", "Pr is calculated as trivalent, with its 4f electrons held in the core, so their moment and levels are left out. Its PAW file is pslibrary's, regenerated with an added f projector that was set by agreement with VASP.", "The ground state's values with spin–orbit coupling are our DFT code's without it, plus the changes that VASP finds in r²SCAN, since our DFT code can't add it with our PAW files that hold 4f electrons in the core."], "structure": {"origin_choice": 2, "cell": {"a": 4.341, "c": 9.627}, "sites": [["Pr", "2c", 0.25, 0.25, 0.2758], ["Sb", "2a", 0.75, 0.25, 0], ["Te", "2c", 0.25, 0.25, 0.6233]], "relaxed_in": "r²SCAN+rVV10", "starting_structure": "a calculated one from the Materials Project"}, "values": {"energy_to_exchange_two_nearby_atoms_eV": 1.41}, "ground_state": {"method": "r²SCAN+rVV10", "program": "our DFT code", "energy_above_hull_meV_per_atom": 0, "magnetic_order_without_4f_moments": "none"}, "notes_on_the_results": {"notes": ["The cheapest pair that stays exchanged is Sb–Te (4.23 Å), whose exchange takes 1.41 eV.", "The mean distance to the atoms that were nearest to each site goes from 3.25 to 3.28 Å with Te on Sb's site (4 Pr and 4 Sb, which end at 3.09 to 3.44 Å) and from 3.24 to 3.27 Å with Sb on Te's site (5 Pr, which end at 3.19 to 3.59 Å).", "It has a moment of 0.83 μB.", "The swap is set against the supercell relaxed without it, which lies 0.11 eV under the undistorted crystal. A learned potential (PET-OMat) gave DFT its first guess, and found no other low minimum by pushing the atoms around this pair, leaving aside any in which it goes back. Pr–Te (3.35 Å) doesn't count, since on relaxing one of the two atoms goes back to its own site. Further pairs were relaxed only with that potential, which puts Pr–Sb (3.43 Å) and Pr–Te (3.22 Å) higher, though it can misrank them."]}, "run_times": {"this_property": ["The learned potential PET-OMat, relaxations of a supercell with an antisite pair (60 atoms, 4 defect positions): 30 s on 16 vCPUs (AMD EPYC).", "Our DFT code, r²SCAN+rVV10 relaxation in a fixed cell, 5 runs (60 atoms, 2×2×2 k-mesh): from 54 s (spin-polarised, 4 steps) to 3.6 min (spin-polarised, 8 steps) on 16 vCPUs (AMD EPYC), summing to 8.0 min.", "Our DFT code, r²SCAN+rVV10 single point, 6 runs (60 atoms): from 34 s (2×2×2 k-mesh, spin-polarised) to 4.5 min (3×3×3 k-mesh, spin-polarised) on 16 vCPUs (AMD EPYC), summing to 11 min.", "Our DFT code, r²SCAN+rVV10 single point, 2 runs (6 atoms): 6 s (80 k-points) and 9 s (270 k-points) on 4 vCPUs (AMD EPYC).", "Together these used 5.3 vCPU-hours.", "Its runs, timed or not, include those on the perfect crystal."]}}